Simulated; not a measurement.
{"formula": "BaPbGeO4", "space_group": "P2_12_12_1", "property": "band gap under pressure", "method": {"name": "r²SCAN, from cells of slightly less and more volume with the shape and atoms relaxed, at 0 K", "program": "dft", "known_error": "In our tests of r²SCAN on nine mostly stiff crystals without moments, the gap's dE/d ln V was on average 1.0 eV from the measured one and its dE/dP 7 meV per GPa, though a soft crystal's error per GPa can be many times that."}, "notes": ["The slopes leave out spin–orbit coupling, which can change them.", "The remaining notes are on the crystal's structure and ground state.", "The gap in r²SCAN is typically 20 to 30% too narrow, by our tests.", "With spin–orbit coupling a gap in r²SCAN is usually too narrow, so it needn't be nearer the real one than the gap without."], "caution": "Some of these results are doubtful; see the notes after them.", "structure": {"cell": {"a": 6.23, "b": 7.69, "c": 10.209}, "sites": [["Ba", "4a", 0.0222, 0.2503, 0.2142], ["Pb", "4a", 0.0688, 0.4508, 0.5909], ["Ge", "4a", 0.0198, 0.958, 0.5902], ["O", "4a", 0.0636, 0.5496, 0.0603], ["O", "4a", 0.0885, 0.7388, 0.5553], ["O", "4a", 0.2, 0.4829, 0.801], ["O", "4a", 0.2434, 0.0482, 0.6662]], "relaxed_in": "r²SCAN", "starting_structure": "a calculated one from the Materials Project"}, "values": {"gap_slope_with_pressure_meV_per_GPa": -10.6, "gap_slope_with_log_volume_eV": 0.53, "least_direct_gap_slope_with_log_volume_eV": 0.24, "hydrostatic_bulk_modulus_GPa": 49.8}, "ground_state": {"method": "r²SCAN", "program": "dft", "energy_above_hull_meV_per_atom": 0, "band_gap_eV": 3.95, "band_gap_with_spin_orbit_eV": 3.63, "magnetic_order": "none"}, "notes_on_the_results": {"notes": ["With 2% less and more volume (steps of 0.02 in ln V), and the shape and atoms relaxed, the pressure changes by +1.05 and −0.94 GPa, which is a bulk modulus of 49.8 GPa. Each 1% of volume changes a by 0.24%, b by 0.64% and c by 0.12%.", "The r²SCAN gap changes by −13 meV when squeezed and by +8 meV when stretched, so dE/d ln V is 0.53 eV and dE/dP is −10.6 meV per GPa. The two sides differ, so that slope is rough.", "The least direct gap changes by −7 meV when squeezed and by +3 meV when stretched, so its dE/d ln V is 0.24 eV and its dE/dP is −4.8 meV per GPa. The two sides differ, so that slope is rough.", "A slope of under 1 eV in the volume is within the method's error, so even its sign is unsure."]}, "run_times": {"this_property": ["r²SCAN relaxation in a fixed cell, 6 runs (28 atoms, 72 k-points): from 29 s (2 steps) to 69 s (6 steps) on 16 vCPUs, summing to 4.4 min.", "r²SCAN single point with band energies, 3 runs (28 atoms, 24 k-points, bands at 57 k-points): 23 to 34 s each on 16 vCPUs, summing to 88 s.", "Together these used 93 vCPU-minutes."]}}